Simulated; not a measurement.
{"formula": "LuFe2", "space_group": "Fd-3m", "property": "relaxed structure and ground state", "method": {"name": "PBE", "program": "VASP 6.6.1", "in_general": "The crystal is relaxed with density functional theory in VASP, a plane-wave PAW code, using PBE, a GGA functional, with spin. DFT starts from a learned potential's guess (PET-MAD or PET-OMat) where that lies near the starting structure, and from the starting structure too where the guess goes far. A few collinear magnetic orders are tried wherever a moment survives, and the relaxation keeps the starting symmetry unless such an order lowers it. All this is at 0 K, for perfectly ordered crystals, without zero-point energy, spin–orbit coupling, a Hubbard U or long-range dispersion forces. VASP gives the energies, forces and stresses, and our own optimiser moves the atoms and the cell, with the stress corrected for the finite cutoff."}, "values": {"volume_Å3_per_atom": 15.2, "density_g_per_cm3": 10.44, "formation_energy_eV_per_atom": -0.153, "band_gap_eV": 0.0, "magnetic_order": "ferromagnetic", "net_spin_moment_μB_per_formula_unit": 3.02, "largest_atomic_spin_moment_μB": 1.82}, "structure": {"origin_choice": 2, "cell": {"a": 7.146}, "sites": [["Lu", "8a", 0.125, 0.125, 0.125], ["Fe", "16d", 0.5, 0.5, 0.5]], "relaxed_in": "PBE", "starting_structure": "a calculated one from the Materials Project", "before_relaxation": {"space_group": "Fd-3m", "origin_choice": 2, "cell": {"a": 7.204}, "sites": [["Lu", "8a", 0.125, 0.125, 0.125], ["Fe", "16d", 0.5, 0.5, 0.5]]}}, "notes_on_the_results": {"notes": ["Relaxed LuFe₂: space group Fd-3m, 6 atoms in the primitive cell, 15.20 Å³ per atom, 10.44 g/cm³", "Neighbours: Lu has 12 Fe at 2.96 Å and 4 Lu at 3.09 Å. Fe has 6 Fe at 2.53 Å and 6 Lu at 2.96 Å [icosahedron].", "Formation energy: −0.153 eV per atom, from hcp Lu (space group P6_3/mmc) and ferromagnetic bcc Fe (space group Im-3m).", "Magnetism: ferromagnetic, with a net moment of 3.02 μB per formula unit (μ₀M = 0.771 T). The moments within atomic spheres, whose radii are about 0.4 of each atom's shortest bond and so grow with it, are Lu −0.26, Fe 1.82 μB. The opposed moments on Lu are too small to count in the order's name, and over 0.5 μB they would make it ferrimagnetic.", "This is the lowest state found from 11 collinear starts. On the structure relaxed from parallel spins, rougher runs with fewer k-points give the states these energies in meV per Fe, by the share of Fe–Fe pairs that are opposed: parallel, 0; 1/4 at 2.53 Å and half at 4.38 Å, +86; 1/3 at 2.53 Å and 2/3 at 4.38 Å, +102; 2/3 at 2.53 Å and 2/3 at 4.38 Å (1.3 μB on Fe), +166. With each relaxed and with the full k-points, the best other state lies 83 meV per Fe higher. The list leaves out further states, from +191 up.", "Band gap (PBE): none, so it is a metal. The density of states at the Fermi level, averaged over about 0.1 eV, is 0.98 per eV per atom. Its spin polarisation is 28%, in favour of the majority spin."]}, "run_times": {"this_calculation": ["VASP, PBE single point, 16 runs: from 29 s (6 atoms, 7×7×7 k-mesh, light settings) to 5.0 min (12 atoms, 256 k-points, spin-polarised, light settings) on 16 vCPUs, summing to 36 min.", "The learned potential PET-OMat, finite-difference Hessian to precondition DFT's relaxation, 2 runs: 9 s (12 atoms) and 11 s (6 atoms) on 4 vCPUs (Intel Xeon).", "VASP, PBE relaxation, 2 runs (spin-polarised, 3 steps): 2.4 min (6 atoms, 6×6×6 k-mesh) and 6.5 min (12 atoms, 108 k-points) on 16 vCPUs.", "VASP, PBE single point with band energies (6 atoms, 8×8×8 k-mesh, bands at 68 k-points, spin-polarised): 2.2 min on 16 vCPUs (Intel Xeon).", "Together these used 13 vCPU-hours."]}}